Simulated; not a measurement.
{"formula": "NaLiNbBr6", "space_group": "P-31c", "property": "electric field gradients and quadrupole couplings", "method": {"name": "r²SCAN+rVV10", "program": "dft", "known_error": "In our tests on 74 crystals, none a known magnet or with a U, 83 quadrupole couplings lay typically 10% from the measured ones, but small ones can be far off, and in four salts with nearly degenerate d orbitals Fe's Mössbauer splittings were mostly 1.6 to 3 times too large."}, "notes": ["The gradients are for atoms at rest. Vzz is the tensor's principal value of largest size. A coupling is the size of eQVzz/h, for the isotope's tabulated quadrupole moment Q (Stone, IAEA, INDC(NDS)-0833, 2021).", "The remaining notes are on the crystal's structure and ground state.", "Without a U, the gap in r²SCAN+rVV10 of a compound with moments on an open d shell can be several times too narrow.", "r²SCAN+rVV10 can choose the wrong magnetic order, or give one to a crystal that really has none."], "caution": "Some of these results are doubtful; see the notes after them.", "values": {"sites": {"Na": {"Vzz_1e21_V_per_m2": -0.177, "asymmetry": 0.65, "isotope": "23Na", "quadrupole_coupling_size_MHz": 0.445, "highest_NQR_line_MHz": 0.238}, "Li": {"Vzz_1e21_V_per_m2": -0.011, "asymmetry": 0.96, "isotope": "7Li", "quadrupole_coupling_size_MHz": 0.011, "highest_NQR_line_MHz": 0.006}, "Nb": {"Vzz_1e21_V_per_m2": 13.3, "asymmetry": 0.07, "isotope": "93Nb", "quadrupole_coupling_size_MHz": 103, "highest_NQR_line_MHz": 17.2}, "Br": {"Vzz_1e21_V_per_m2": 18.6, "asymmetry": 0.51, "Vzz_axis": "towards a neighbouring Nb", "isotope": "79Br", "quadrupole_coupling_size_MHz": 139, "highest_NQR_line_MHz": 72.4}}}, "structure": {"cell": {"a": 6.74, "c": 12.61}, "sites": [["Na", "2b", 0, 0, 0], ["Li", "2c", "1/3", "2/3", 0.25], ["Nb", "2d", "2/3", "1/3", 0.25], ["Br", "12i", 0.0128, 0.363, 0.6316]], "relaxed_in": "r²SCAN+rVV10", "starting_structure": "a calculated one from the Alexandria database"}, "ground_state": {"method": "r²SCAN+rVV10", "program": "dft", "energy_above_hull_meV_per_atom": 35, "magnetic_order": "ferromagnetic", "kind_of_order_is_decided_in_this_method": false}, "notes_on_the_results": {"notes": ["By Löwdin's projections, Br's p orbital along the axis of Vzz holds 1.70 electrons, and the two across it 1.88 each on average. These counts move charge from anions to cations, so they compare only between sites with like neighbours, and to about 0.03 electron. In our tests an imbalance of under 0.2 electron followed the gradient poorly.", "The gradients are those of the magnetic state, whose order, uneven filling of the orbitals or slight distortion can give a site a gradient or an asymmetry that the structure's symmetry forbids. Where it makes a site's atoms differ, the largest is given. Vzz runs from +17.2 to +18.6 at Br. An NQR line leaves out the hyperfine field of that order, which would split it.", "Where the asymmetry is near 1, Vzz's sign and axis say little.", "The remaining notes are on the crystal's structure and ground state.", "The magnetic order is undecided, since the lowest states are too close to rank with confidence.", "A distortion to a lower symmetry strains the crystal by up to 0.5% and shifts atoms by up to 0.02 Å, which is averaged out in the structure that is given."]}, "run_times": {"this_property": ["r²SCAN+rVV10 single point with electric field gradients (18 atoms, 96 k-points, spin-polarised): 46 s on 16 vCPUs (Intel Xeon).", "r²SCAN+rVV10 single point (18 atoms, 96 k-points, spin-polarised): 65 s on 16 vCPUs (Intel Xeon).", "Together these used 30 vCPU-minutes."]}}